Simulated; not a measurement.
{"formula": "Ca2MgSe3", "space_group": "Immm", "property": "large polarons", "method": {"name": "r²SCAN, by Fröhlich's model and Feynman's solution of it, from the band masses, the Born charges and the vibrations at Γ", "program": "dft", "known_error": "In our tests on six simple semiconductors and halides, the electrons' coupling lay within 20% of the value that follows from measurements in five (listed by Devreese, arXiv:cond-mat/0004497) and was half of it in CuCl (whose measured phonon we took from memory), and holes, edges of d or f bands and compounds of Pb, Bi or Po weren't tested."}, "notes": ["Spin–orbit coupling is left out. Where an edge is made of the levels of Se, other than s levels, it can change that carrier's mass severalfold, and the other values change with the mass.", "Masses are in electron masses, at the polar phonons' energy from each band edge, and α is the Fröhlich coupling. The model leaves out short-range forces, which can trap a carrier whatever its α.", "Here k is in the reciprocal vectors of the cell that is given.", "The remaining notes are on the crystal's structure and ground state.", "The gap in r²SCAN is typically 20 to 30% too narrow, by our tests."], "caution": "Some of these results are doubtful; see the notes after them.", "structure": {"cell": {"a": 4.074, "b": 5.842, "c": 12.25}, "sites": [["Ca", "4i", 0, 0, 0.3323], ["Mg", "2a", 0, 0, 0], ["Se", "2d", 0.5, 0, 0.5], ["Se", "4j", 0.5, 0, 0.1553]], "relaxed_in": "r²SCAN", "starting_structure": "a calculated one from the Alexandria database"}, "values": {"electron_frohlich_coupling": null, "electron_polaron_binding_meV": null, "electron_polaron_mass_m_e": null, "hole_frohlich_coupling": 2.41, "hole_polaron_binding_meV": 68, "hole_polaron_mass_m_e": 1.1, "mean_longitudinal_polar_phonon_meV": 27}, "ground_state": {"method": "r²SCAN", "program": "dft", "energy_above_hull_meV_per_atom": 35, "magnetic_order": "none"}, "notes_on_the_results": {"notes": ["ε∞ is 5.35 and ε₀ is 24.1, and 1/ε∞ − 1/ε₀, as a mean over directions, is 0.138. The longitudinal polar modes that screen most lie between 12 and 35 meV. One mean stands for them only roughly.", "Electrons, at the zone-boundary point k = (0, 0, 1): the conductivity mass is 0.42, and α uses ⟨√m⟩² = 0.47. Summed over the polar modes, α is 2.25, and with a mean phonon of 27 meV the length √(ħ/2mω) is 17.5 Å. The polaron is bound by 61.7 meV, and its mass is 0.68. With the band's anisotropy, the coupling is taken to add to the polaron's mass as α = 2.48 would in a round band. By direction and band, the masses run from about 0.30 to 1.4 or more, so one mass stands for them only roughly. None of these numbers for the electrons counts as a value, since in r²SCAN another valley at the zone-boundary point k = (0.5, 0, 0.5), or a flat stretch of the band, lies within 0.05 eV of their edge, and the model leaves that out.", "Holes, at Γ: the conductivity mass is 0.55, and α uses ⟨√m⟩² = 0.61. Summed over the polar modes, α is 2.41, and with a mean phonon of 27 meV the length √(ħ/2mω) is 15.1 Å. The polaron is bound by 68.4 meV, and its mass is 1.1. With the band's anisotropy, the coupling is taken to add to the polaron's mass as α = 3.23 would in a round band. By direction and band, the masses run from about 0.21 to 1.0 or more, so one mass stands for them only roughly."]}, "run_times": {"this_property": ["r²SCAN DFPT Γ-point phonons, permittivity and Born charges with their ground state (6 atoms, 64 k-points, further k-points of its own for the field's response): 52 s on 4 vCPUs (AMD EPYC).", "r²SCAN DFPT Γ-point phonons with their ground state (6 atoms, 243 k-points): 15 s on 16 vCPUs (AMD EPYC).", "r²SCAN single point with band energies, 4 runs (6 atoms, 64 k-points): from 7 s (bands at 22 k-points) to 10 s (bands at 56 k-points) on 4 vCPUs (AMD EPYC), summing to 33 s.", "Together these used 9.7 vCPU-minutes."]}}